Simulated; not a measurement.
{"material": "amorphous SiO₂/largely crystalline HfO₂ with an oxide layer of 75% Th and 25% Mo", "family": "dipole layers between amorphous silica and largely crystalline hafnia", "design": {"dopant": "Mo", "codopant": "Th", "share": 75}, "added_cations_1e14_per_cm2": {"Mo": 1.81, "Th": 5.44}, "method": "Learned potentials made this structure. NEP89 quenched the two films, and PET-MAD relaxed them, and then, with every mass set to 25 u, melted the middle of the stack at 5000 K, held it at 3200 K for 4.5 ps, cooled it to 1400 K in 9 ps and then to 100 K, and relaxed it. r²SCAN at 500 eV (PAW, Γ point, dipole correction) then relaxed it for up to 12 steps, towards 0.12 eV/Å. Atoms tagged 0 stayed where the potentials put them, and those tagged 2 moved as one body. The undoped stacks' and crystalline oxides' values were calculated beforehand in the DFT code, with the same PAW files. A threshold shift is the vacuum step of a blank, which is the same stack with a layer of HfO₂, less this stack's.", "check_against_measurements": "This method missed its check: for six elements, differences between mean shifts were 0.32 V off, where 0.25 was allowed and predicting no change gives 0.44. That supports a large change's direction, and not its size. The other quantities are unchecked. No measured shift was compared for Mo. No measured shift was compared for Th.", "limits": "There is no silicon channel, gate metal or fixed charge, and the layer was put at the interface by hand. The potentials have no explicit long-range electrostatics. PET-MAD's energies favour large dipoles more than r²SCAN's do, so it probably exaggerates differences between layers. The slab's free faces can set its gap. The melt's height is fixed by an assumed volume for each oxide, which the added thickness mostly repeats.", "note": "This is one small glass. Its step scatters from glass to glass by 0.6 to 1.2 V, depending on the layer, so only the mean of many is a prediction. A state's shares are as the DFT code divides it among the atoms, and another division would give other shares.", "zero_of_the_shifts": "The blank only adds HfO₂ to HfO₂, which should shift nothing, yet its vacuum step lies 0.26 ± 0.05 V from that of the stack with no layer, for an unknown cause. So the zero of these shifts is unsure by about that much, and those from the blank were mostly more negative than the measured ones.", "threshold_shift_of_all_cells_V": {"mean": -0.302, "standard_error": 0.068, "cells": 125, "mean_from_the_stack_with_no_layer": -0.033}, "r2SCAN": {"vacuum_step_hafnia_less_silica_eV": -0.499, "slab_gap_eV": 2.199, "highest_filled_state_shares": {"O": 0.95, "Si": 0.0, "Hf": 0.04, "Mo": 0.0, "Th": 0.01}, "lowest_empty_state_shares": {"O": 0.4, "Si": 0.0, "Hf": 0.02, "Mo": 0.55, "Th": 0.03}, "threshold_shift_V": -0.918, "largest_force_left_eV_per_angstrom": 0.227, "dopants": {"Mo": {"effective_coordination_number": 3.99, "oxygen_bond_angstrom": 1.783, "share_of_its_oxygens_on_Si": 0.12, "share_of_its_oxygens_on_Hf": 0.25}, "Th": {"effective_coordination_number": 6.28, "oxygen_bond_angstrom": 2.355, "share_of_its_oxygens_on_Si": 0.32, "share_of_its_oxygens_on_Hf": 0.57}}, "Si_O_Si_bridges": 42, "oxygens_on_one_Si": 12, "O_O_bonds": 0}, "structure_from_the_learned_potentials": {"cell_angstrom": [10.5, 10.5, 30.0], "elements": "O O O O O O Si O O O O O Si Si O O Si O O Si O O Si Si O O O Si O Si Si O O O O O Si O O O Si O O Si Si Si O Si Si Si Si Si O O Si Si O O O O O Si O O Si O O O O O O O Hf O Hf Hf O Hf Hf Hf O Hf O O O O O O O Hf Hf O Hf Hf O O O O Hf O O O Hf O O O O Hf O O O O O Hf O O O Hf Hf Hf O Hf O O O Hf Hf O O O O O O O O O O Hf Hf O O O Hf O O Mo O Th O O O O O O O Th Th O O O Th O O Th Th O Mo O O O", "tags": "11011101000011110100001111110101011001101010001011111001111110011000000121112121222212212121211121221121211211122111211112222122112212222121112211111111111111111111111111", "positions_angstrom": [[9.74, 4.599, 14.19], [2.963, 10.015, 10.466], [5.738, 10.232, 6.282], [4.427, 4.087, 11.161], [3.331, 4.43, 15.712], [4.446, 1.588, 10.664], [6.43, 6.566, 7.51], [4.538, 9.256, 16.456], [1.25, 0.537, 7.395], [0.655, 1.933, 5.275], [3.642, 8.702, 6.72], [6.142, 5.999, 9.032], [4.941, 2.685, 11.752], [5.308, 7.102, 9.913], [10.062, 1.312, 9.059], [6.317, 9.142, 12.741], [0.728, 7.141, 7.911], [2.222, 1.851, 9.446], [9.621, 7.134, 5.365], [8.644, 1.46, 8.25], [10.139, 5.967, 7.669], [3.02, 0.403, 5.602], [3.79, 5.422, 11.765], [9.831, 3.632, 15.508], [8.641, 9.198, 11.428], [8.845, 1.316, 11.72], [1.885, 8.013, 11.762], [3.052, 5.613, 14.697], [0.461, 9.756, 5.17], [7.004, 9.298, 11.291], [0.999, 1.764, 8.432], [4.756, 6.659, 11.35], [2.16, 6.698, 7.259], [0.815, 7.142, 9.562], [6.57, 2.633, 11.743], [4.944, 6.432, 6.796], [1.363, 0.512, 5.779], [7.778, 2.292, 9.368], [9.577, 10.271, 13.684], [7.773, 0.113, 8.023], [3.474, 0.815, 9.638], [8.379, 9.39, 5.853], [10.037, 7.176, 14.737], [7.14, 9.61, 6.91], [4.124, 10.233, 6.66], [3.674, 7.267, 7.431], [0.618, 10.346, 11.6], [10.28, 2.947, 6.26], [1.168, 6.728, 11.098], [9.572, 10.379, 12.069], [2.061, 9.609, 11.759], [7.504, 1.667, 10.844], [10.476, 6.286, 12.142], [0.056, 8.493, 7.316], [9.87, 8.713, 5.863], [4.159, 1.773, 14.684], [9.515, 2.079, 15.114], [2.302, 5.559, 11.15], [3.957, 5.487, 13.357], [0.721, 3.657, 16.3], [1.562, 5.669, 14.134], [9.252, 5.818, 6.312], [8.962, 2.128, 6.798], [6.337, 8.291, 10.234], [0.024, 5.984, 13.777], [9.746, 4.379, 5.669], [3.961, 7.389, 9.026], [6.796, 8.162, 7.574], [7.65, 5.815, 6.718], [4.055, 0.388, 8.153], [0.745, 3.134, 7.575], [1.594, 6.574, 17.448], [5.126, 6.703, 23.3], [8.512, 9.426, 20.443], [2.533, 3.046, 16.957], [3.18, 7.862, 17.264], [5.125, 2.819, 24.774], [8.64, 5.579, 19.774], [3.376, 4.115, 24.404], [1.605, 0.436, 19.314], [1.626, 2.82, 24.776], [6.877, 9.366, 24.401], [10.376, 0.336, 23.015], [6.876, 2.865, 22.819], [5.08, 1.831, 21.255], [5.128, 8.071, 24.771], [5.126, 0.011, 24.826], [8.13, 6.884, 17.088], [3.374, 2.864, 22.819], [1.51, 5.622, 19.395], [3.376, 9.366, 24.401], [5.122, 6.956, 21.146], [6.874, 4.115, 24.403], [10.369, 3.052, 20.733], [5.161, 9.424, 20.308], [8.67, 7.004, 21.239], [3.376, 0.337, 23.012], [5.18, 6.924, 17.41], [8.624, 6.701, 23.302], [10.379, 8.116, 22.815], [1.624, 1.646, 21.097], [3.355, 1.632, 19.081], [10.376, 9.363, 24.402], [2.758, 9.877, 13.205], [3.377, 5.588, 23.014], [10.453, 1.717, 19.169], [8.596, 1.729, 21.079], [1.625, 6.701, 23.299], [4.41, 2.577, 13.272], [8.702, 4.231, 21.202], [1.692, 8.953, 16.214], [8.626, 8.07, 24.772], [8.625, 0.012, 24.83], [6.835, 2.89, 20.738], [1.661, 4.208, 20.926], [10.286, 4.483, 19.196], [10.377, 2.863, 22.821], [6.799, 8.344, 20.745], [10.382, 8.388, 20.65], [3.334, 2.964, 20.677], [7.06, 0.888, 16.843], [5.127, 1.452, 23.301], [3.377, 8.114, 22.817], [1.626, 5.261, 24.826], [5.125, 5.261, 24.828], [5.322, 5.635, 19.272], [1.626, 1.451, 23.303], [8.627, 2.821, 24.776], [4.329, 2.031, 16.335], [5.66, 4.33, 17.369], [8.622, 5.261, 24.83], [6.874, 5.587, 23.014], [1.674, 9.489, 20.847], [6.879, 8.116, 22.816], [1.625, 8.07, 24.77], [6.878, 0.339, 23.013], [1.627, 0.011, 24.829], [3.409, 8.319, 20.633], [10.375, 4.115, 24.405], [3.067, 9.371, 18.709], [3.448, 6.8, 19.197], [9.403, 10.053, 16.413], [8.628, 1.453, 23.304], [10.374, 5.588, 23.016], [6.934, 6.894, 19.344], [6.672, 7.851, 16.97], [6.483, 5.8, 15.189], [8.654, 0.476, 18.691], [1.579, 6.956, 21.039], [6.839, 8.673, 15.388], [6.596, 2.932, 14.91], [2.793, 4.138, 18.632], [3.502, 7.082, 15.285], [10.199, 6.98, 19.184], [6.889, 9.185, 18.154], [0.885, 0.368, 15.247], [10.306, 7.863, 16.861], [7.044, 4.406, 19.352], [1.628, 1.13, 17.234], [4.876, 4.257, 20.591], [4.612, 8.827, 14.133], [2.526, 1.738, 14.726], [0.087, 9.532, 18.844], [7.689, 0.613, 14.89], [5.03, 0.434, 18.098], [6.69, 1.543, 19.226], [6.765, 4.306, 15.999], [6.732, 0.261, 10.67], [5.162, 0.486, 14.459], [8.565, 4.131, 16.495]]}, "structure_after_r2SCAN": {"cell_angstrom": [10.5, 10.5, 30.0], "elements": "O O O O O O Si O O O O O Si Si O O Si O O Si O O Si Si O O O Si O Si Si O O O O O Si O O O Si O O Si Si Si O Si Si Si Si Si O O Si Si O O O O O Si O O Si O O O O O O O Hf O Hf Hf O Hf Hf Hf O Hf O O O O O O O Hf Hf O Hf Hf O O O O Hf O O O Hf O O O O Hf O O O O O Hf O O O Hf Hf Hf O Hf O O O Hf Hf O O O O O O O O O O Hf Hf O O O Hf O O Mo O Th O O O O O O O Th Th O O O Th O O Th Th O Mo O O O", "tags": "11011101000011110100001111110101011001101010001011111001111110011000000121112121222212212121211121221121211211122111211112222122112212222121112211111111111111111111111111", "positions_angstrom": [[9.701, 4.421, 13.924], [2.956, 9.951, 10.402], [5.738, 10.232, 6.282], [4.369, 4.127, 10.995], [3.116, 4.574, 15.636], [4.416, 1.57, 10.647], [6.43, 6.566, 7.51], [4.225, 9.34, 16.222], [1.25, 0.537, 7.395], [0.655, 1.933, 5.275], [3.642, 8.702, 6.72], [6.142, 5.999, 9.032], [4.909, 2.755, 11.632], [5.303, 7.104, 9.917], [10.058, 1.308, 9.052], [6.491, 9.323, 12.746], [0.728, 7.141, 7.911], [2.214, 1.836, 9.448], [9.621, 7.134, 5.365], [8.644, 1.46, 8.25], [10.139, 5.967, 7.669], [3.02, 0.403, 5.602], [3.715, 5.423, 11.669], [9.764, 3.61, 15.356], [8.66, 9.263, 11.162], [8.815, 1.374, 11.607], [1.738, 8.008, 11.753], [2.851, 5.683, 14.546], [0.461, 9.756, 5.17], [7.022, 9.378, 11.221], [0.999, 1.764, 8.432], [4.716, 6.673, 11.346], [2.16, 6.698, 7.259], [0.785, 7.211, 9.524], [6.532, 2.738, 11.593], [4.944, 6.432, 6.796], [1.363, 0.512, 5.779], [7.766, 2.355, 9.285], [9.511, 10.25, 13.474], [7.773, 0.113, 8.023], [3.458, 0.79, 9.626], [8.379, 9.39, 5.853], [9.672, 7.03, 14.48], [7.14, 9.61, 6.91], [4.124, 10.233, 6.66], [3.674, 7.267, 7.431], [0.611, 10.411, 11.441], [10.28, 2.947, 6.26], [1.086, 6.719, 11.034], [9.555, 10.424, 11.876], [1.998, 9.592, 11.671], [7.465, 1.738, 10.756], [10.332, 6.204, 11.934], [0.056, 8.493, 7.316], [9.87, 8.713, 5.863], [3.982, 1.808, 14.448], [9.478, 2.033, 15.041], [2.248, 5.586, 11.023], [3.794, 5.43, 13.257], [0.617, 3.745, 16.202], [1.38, 5.751, 13.95], [9.252, 5.818, 6.312], [8.962, 2.128, 6.798], [6.278, 8.328, 10.258], [-0.172, 5.889, 13.561], [9.746, 4.379, 5.669], [3.961, 7.389, 9.026], [6.796, 8.162, 7.574], [7.65, 5.815, 6.718], [4.055, 0.388, 8.153], [0.745, 3.134, 7.575], [1.236, 6.659, 17.167], [4.694, 6.84, 22.971], [8.136, 9.579, 20.194], [2.424, 3.175, 16.854], [2.804, 7.997, 16.993], [4.693, 2.956, 24.444], [8.161, 5.733, 19.341], [2.944, 4.252, 24.074], [1.239, 0.605, 18.993], [1.194, 2.956, 24.446], [6.445, 9.503, 24.072], [9.944, 0.473, 22.686], [6.444, 3.002, 22.49], [4.648, 1.925, 20.905], [4.696, 8.208, 24.442], [4.694, 0.148, 24.496], [7.787, 6.754, 17.042], [2.942, 3.001, 22.489], [1.112, 5.815, 19.121], [2.944, 9.502, 24.072], [4.671, 7.089, 20.854], [6.442, 4.252, 24.074], [9.95, 3.217, 20.385], [4.755, 9.591, 20.111], [8.212, 7.102, 20.875], [2.944, 0.474, 22.682], [4.814, 6.869, 17.112], [8.192, 6.838, 22.972], [9.947, 8.252, 22.486], [1.264, 1.795, 20.768], [2.984, 1.938, 18.688], [9.944, 9.5, 24.073], [2.683, 9.874, 13.106], [2.945, 5.725, 22.685], [10.106, 1.916, 18.805], [8.223, 1.859, 20.748], [1.194, 6.838, 22.97], [4.39, 2.706, 13.147], [8.221, 4.346, 20.752], [1.322, 8.995, 15.989], [8.194, 8.207, 24.443], [8.194, 0.149, 24.501], [6.411, 3.064, 20.404], [1.255, 4.343, 20.559], [9.894, 4.682, 18.884], [9.945, 3.0, 22.492], [6.42, 8.524, 20.431], [9.98, 8.542, 20.348], [2.972, 3.137, 20.388], [6.763, 0.83, 16.596], [4.695, 1.589, 22.971], [2.945, 8.251, 22.487], [1.194, 5.398, 24.497], [4.694, 5.398, 24.499], [4.719, 5.762, 19.211], [1.194, 1.588, 22.974], [8.195, 2.957, 24.447], [4.116, 2.103, 16.083], [5.64, 4.224, 16.666], [8.19, 5.398, 24.5], [6.442, 5.724, 22.684], [1.268, 9.651, 20.57], [6.448, 8.253, 22.486], [1.194, 8.206, 24.441], [6.446, 0.476, 22.684], [1.195, 0.147, 24.499], [3.001, 8.565, 20.365], [9.943, 4.252, 24.076], [2.722, 9.602, 18.428], [3.02, 7.089, 18.934], [9.113, 10.031, 16.136], [8.196, 1.589, 22.975], [9.942, 5.724, 22.686], [6.402, 7.049, 19.05], [6.345, 7.8, 16.996], [6.462, 5.78, 14.561], [8.306, 0.616, 18.426], [1.137, 7.1, 20.744], [6.596, 8.582, 15.412], [6.781, 2.807, 14.442], [2.835, 4.497, 18.51], [3.242, 7.193, 15.051], [9.797, 7.163, 18.86], [6.504, 9.269, 18.068], [0.75, 0.446, 14.996], [9.908, 7.892, 16.527], [6.463, 4.595, 18.996], [1.439, 1.224, 16.945], [4.565, 4.403, 20.601], [4.559, 8.826, 13.988], [2.366, 1.822, 14.375], [-0.286, 9.727, 18.584], [7.547, 0.584, 14.654], [4.708, 0.557, 17.825], [6.332, 1.703, 18.916], [6.786, 4.318, 15.421], [6.695, 0.328, 10.584], [4.965, 0.506, 14.248], [8.509, 4.218, 16.234]]}, "run_times": ["melt and quench of 2 cells with the learned potential PET-MAD, 64 runs (170 atoms): 2,316 to 6,025 s each on 4 vCPUs (AMD EPYC, Intel Xeon).", "r²SCAN relaxation, 127 runs (170 atoms): 137 to 1,621 s each on 16 vCPUs (AMD EPYC, Intel Xeon).", "HSE06 single point, 4 runs (170 atoms): 528 to 2,302 s each on 16 vCPUs (AMD EPYC, Intel Xeon)."]}